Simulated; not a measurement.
{"material": "amorphous Si₉₁O₉ at 2.335 g/cm³", "nominal_atomic_percent": {"O": 9.0, "Si": 91.0}, "how_its_cells_were_made": "Learned potentials (NEPs) cooled 6 melts of about 100 atoms (starting temperature 2100 to 2700 K) at 3.7 to 19 K/ps, at the stated density. Of several coolings of each, the amorphous one of lowest energy was annealed by the learned potential PET-MAD. The amorphous ones were 3 from NEP89 and 3 from the NEP fitted to PBEsol. VASP, in r²SCAN+rVV10 without spin, then relaxed each glass's atoms at 0 K. Springs hindered gas molecules from forming while it was hot. The density is an input. So fast a quench leaves far more dangling bonds than a real film has, and the composition may really crystallise or unmix.", "cell": "Number 3 of 6. One cell's values scatter about the glass's.", "atoms_in_the_cell": {"O": 9, "Si": 91}, "structure": {"method": "A learned potential's quench, last relaxed in r²SCAN+rVV10 by our DFT code.", "cubic_cell_side_angstrom": 12.429, "positions_angstrom": {"O": [[7.06, 7.68, 6.48], [5.82, 9.71, 0.82], [5.76, 6.02, 4.93], [5.44, 8.68, 4.77], [3.11, 9.95, 5.02], [4.28, 8.13, 2.27], [5.36, 11.19, 5.65], [4.87, 10.57, 3.12], [4.4, 7.41, 6.71]], "Si": [[6.58, 3.53, 7.95], [4.38, 3.82, 11.63], [11.4, 10.76, 7.85], [5.67, 7.42, 5.72], [2.23, 0.61, 3.65], [12.18, 9.56, 11.43], [7.31, 3.25, 10.32], [2.52, 6.93, 12.22], [1.48, 7.19, 7.77], [4.52, 9.66, 1.79], [8.12, 6.62, 2.81], [3.74, 9.84, 9.94], [9.83, 12.32, 11.46], [8.5, 10.43, 11.87], [0.11, 2.2, 10.3], [11.63, 10.38, 1.2], [5.41, 0.43, 5.57], [8.69, 4.69, 4.29], [0.9, 3.76, 1.04], [9.85, 3.5, 0.91], [4.69, 10.09, 4.67], [2.55, 10.33, 0.84], [1.23, 7.68, 3.29], [1.27, 0.18, 10.38], [5.05, 7.71, 9.8], [4.71, 6.23, 11.66], [7.38, 7.24, 9.6], [10.93, 8.03, 10.21], [10.06, 3.36, 7.25], [6.97, 3.31, 3.56], [1.18, 6.86, 5.48], [11.68, 6.49, 3.03], [5.88, 0.61, 1.48], [7.73, 5.49, 11.22], [11.42, 5.68, 10.39], [1.83, 10.9, 4.54], [7.46, 3.63, 1.27], [10.41, 1.01, 3.1], [11.36, 6.13, 5.36], [9.01, 10.51, 7.89], [9.74, 1.18, 6.56], [8.69, 10.4, 5.42], [12.13, 4.12, 6.49], [9.89, 5.5, 12.15], [10.59, 3.1, 9.5], [3.18, 3.36, 1.13], [1.5, 4.58, 5.04], [0.98, 5.29, 11.7], [12.11, 10.93, 5.5], [8.28, 4.69, 6.68], [6.36, 11.13, 0.12], [9.52, 9.39, 1.39], [4.36, 4.38, 7.83], [4.33, 5.08, 2.19], [12.14, 1.48, 6.51], [10.35, 7.72, 6.67], [6.77, 1.02, 3.74], [3.55, 3.67, 5.71], [11.82, 2.23, 0.12], [4.52, 0.8, 9.16], [0.11, 4.32, 3.12], [11.04, 0.22, 1.0], [2.07, 9.04, 11.4], [6.49, 5.85, 1.03], [8.39, 0.32, 8.25], [0.38, 5.24, 8.43], [8.79, 9.08, 9.91], [6.29, 1.18, 7.61], [8.97, 1.61, 10.12], [4.72, 11.75, 10.99], [8.21, 6.91, 7.39], [11.95, 8.52, 8.2], [10.0, 7.06, 1.46], [10.39, 3.39, 3.2], [3.67, 3.0, 9.57], [11.69, 11.46, 10.16], [3.07, 7.01, 2.05], [3.28, 1.37, 5.55], [2.78, 12.37, 12.22], [12.34, 0.63, 4.33], [1.02, 9.88, 2.56], [2.73, 11.77, 8.7], [8.82, 0.18, 4.58], [10.61, 9.14, 4.79], [5.16, 4.61, 4.27], [3.82, 6.71, 8.08], [3.5, 1.11, 1.66], [6.16, 2.43, 12.24], [1.66, 0.17, 6.8], [8.57, 8.92, 3.54], [1.58, 3.91, 9.91]]}}, "density": {"method": "It's an input.", "g_per_cm3": 2.33}, "pressure": {"method": "The static pressure at that density, in r²SCAN+rVV10 by our DFT code.", "known_error": "It was within 1.5 GPa of VASP's in 19 films. It depends on the quench, and isn't a prediction of a deposited film's stress.", "gpa": 0.2}, "thermal_conductivity": {"method": "Calculated by the harmonic theory of Allen and Feldman, in r²SCAN+rVV10 without spin, by our plane-wave PAW DFT code. That relaxed the cell's atoms again at its volume, to 0.003 eV/Å, and found its force constants by perturbation theory, at 500 eV and the k-point (¼, ¼, ¼). They were interpolated to 4×4×4 wavevectors. The long-ranged forces of the Born charges are left out in this cell, where the filled and empty levels at that k-point, which may be a defect's, lie within 0.5 eV, and the levels there are smeared by 0.05 eV. A mode's diffusivity sums its couplings to the others by the heat flux, and we gave that sum's delta function a Gaussian's standard deviation of 1.1 meV, which is four spacings of the lower half of the modes. The modes have Bose–Einstein statistics, and the structure is frozen at every temperature. Anharmonicity, the long free paths of sound waves, any electrons' heat and a film's interfaces are left out.", "known_error": "It failed its check, and can read far too low. For 17 films of silicon nitride, silicon and carbon at room temperature, it gave a median 0.7 of the measured value, and 0.4 to 1.0 for eight in ten. It told them apart no better than one constant does. Hydrogenated silicon came out at a third of the measured value, and a bulk diamond-like carbon at under a tenth. Three carbon films read 0.8 to 1.5 at room temperature, and 0.4 to 0.9 at 100 K.", "cautions": ["Some of these results are doubtful; see the notes after them."], "at_300_k_w_per_m_k": 0.73, "along_x_y_and_z_at_300_k_w_per_m_k": [0.714, 0.724, 0.751], "by_temperature_w_per_m_k": {"100 K": 0.44, "150 K": 0.578, "200 K": 0.655, "250 K": 0.701, "300 K": 0.73, "400 K": 0.761, "500 K": 0.777, "600 K": 0.786}, "notes_on_the_results": {"cautions": ["In this cell, halving or doubling the Gaussian changes the value at 100 K by 12%."]}}, "run_times": ["r²SCAN+rVV10 relaxation, perturbation theory and Allen–Feldman sums in our DFT code (100 atoms): 1,580 s on 16 vCPUs (AMD EPYC)."]}